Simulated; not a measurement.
{"material": "5 layers of WSe₂, stacked as AbA BcB AbA BcB CbC", "series": ["5 layers of WSe₂: the stacking changes"], "method": "Plane-wave PAW DFT in VASP, with static nuclei and a dipole correction, for a free-standing stack. It's relaxed in r²SCAN+rVV10 at 380 eV and 12×12 k-points, and again in each of rev-vdW-DF2, optB86b-vdW and LDA, on that method's own lattice. The lattice is the lone layer's. HSE06-D3(BJ) gives single points on the r²SCAN+rVV10 structures, at 350 eV and 6×6 k-points. Levels are generalised Kohn–Sham ones, on the mesh and the lines of symmetry, or for HSE06 on its mesh and at the main method's edges and valleys. Spin–orbit coupling is left out unless it's named, and starts with spin were tried in r²SCAN+rVV10. Each layer's type of structure is assumed, and it may never have been made in that form. The stacking is chosen, and keeps its threefold symmetry. It needn't be the lowest. The FFT grids are set by hand, so that compared runs share them, and VASP warns wherever one is under its accurate size.", "definitions": "A stacking's letters are its planes' sites from the bottom, with capitals for the anions and a space between layers. Two layers are parallel if the sites run the same way from the first plane of each to its second. The binding energy is against the layers alone on the same lattice, per area of one interface, and a spacing is between the facing planes of atoms. The potential's step is the electrostatic potential in the vacuum above less that below, and so is positive where the dipole points up. An electron's vacuum level is that much higher below than above. The polarisation is the dipole per area, which is ε₀ times the step. The moved electrons are those that cross the middle of a gap as the layers are put together.", "known_errors": ["Against measurements, r²SCAN+rVV10's mean absolute error, as a share of their mean, is 16% for the steps of BN's and four dichalcogenides' parallel stacks of 2 to 6 layers (chiefly Wang et al., arXiv:2108.07659, and Cao et al., arXiv:2407.20303; 14 values, mostly too low; 18% in changes between like cases, with 13 of 16 the right way; mark met); 0.3% for hexagonal layers' lattice constants, against their bulk crystals' (11 values, mostly too high; 2.2% in changes between like cases, with 53 of 53 the right way; mark met); 1.6% for the distances between layers' middles, against their bulk crystals' (13 values, mostly too high; 3.4% in changes between like cases, with 67 of 67 the right way; mark met). The marks are our own, and were set beforehand.", "r²SCAN+rVV10's steps are 10% off measured ones in bilayers and 20% in thicker stacks, for BN and dichalcogenides. It puts MoS₂'s above those of WS₂, MoSe₂ and WSe₂, where the one study of all four puts it lowest.", "The LDA has no long-range dispersion. Its binding energies in an early sample of bilayers differ from r²SCAN+rVV10's by 34% (144 cases, mostly below, and 50% at worst).", "Band edges and gaps weren't checked against measurements. These methods' gaps, HSE06's included, are usually under a free layer's quasiparticle gap."], "layers": [{"layer": "WSe₂", "structure": "trigonal prismatic (H)", "r²SCAN+rVV10": {"own_lattice_constant_A": 3.303, "strain_percent": 0.0, "size_of_its_own_step_V": 0.0}}], "each_layer_against_the_one_below": ["parallel", "parallel", "parallel", "antiparallel"], "lattice_constant_A": {"r²SCAN+rVV10": 3.303, "rev-vdW-DF2": 3.299, "optB86b-vdW": 3.297, "LDA": 3.252}, "binding_energy_meV_per_A2": {"r²SCAN+rVV10": 22.04, "LDA": 12.69}, "spacings_from_the_bottom_A": {"r²SCAN+rVV10": [3.277, 3.271, 3.271, 3.263], "rev-vdW-DF2": [3.184, 3.186, 3.186, 3.176], "optB86b-vdW": [3.197, 3.199, 3.199, 3.187], "LDA": [3.08, 3.089, 3.09, 3.064]}, "potential's_step_mV": {"r²SCAN+rVV10": -48.2, "rev-vdW-DF2": -53.3, "optB86b-vdW": -50.8, "LDA": -66.4, "HSE06-D3(BJ)": -45.4}, "methods_agree_on_its_sign": "yes", "polarisation_pC_per_m": {"r²SCAN+rVV10": -0.427, "rev-vdW-DF2": -0.472, "optB86b-vdW": -0.45, "LDA": -0.588, "HSE06-D3(BJ)": -0.402}, "rise_of_the_mean_potential_at_the_atoms_from_each_layer_to_the_next_mV": {"r²SCAN+rVV10": [-38.9, 46.7, -47.6, -8.0], "rev-vdW-DF2": [-40.8, 50.2, -51.3, -10.7], "rev-vdW-DF2 with spin–orbit coupling": [-40.2, 49.1, -50.7, -10.7], "optB86b-vdW": [-39.2, 47.6, -48.8, -9.8], "LDA": [-49.5, 60.5, -62.0, -14.4], "HSE06": [-36.0, 44.0, -44.7, -8.2]}, "electrons_moved_up_across_each_gap_1e12_per_cm2": {"r²SCAN+rVV10": [1.36, -1.48, 1.47, 0.08]}, "gap_eV": {"r²SCAN+rVV10": 1.247, "rev-vdW-DF2": 1.058, "rev-vdW-DF2 with spin–orbit coupling": 0.911, "optB86b-vdW": 1.083, "LDA": 0.975, "HSE06": 1.64}, "valence_and_conduction_edges_against_the_vacuum_above_eV": {"r²SCAN+rVV10": [-5.085, -3.838], "rev-vdW-DF2": [-5.109, -4.051], "rev-vdW-DF2 with spin–orbit coupling": [-5.054, -4.143], "optB86b-vdW": [-5.071, -3.988], "LDA": [-5.091, -4.117], "HSE06": [-5.258, -3.619]}, "their_places": {"r²SCAN+rVV10": ["Γ, with 5%, 25%, 34%, 29% and 7% on the layers from the bottom", "0.53 of the way from Γ to K, with 8%, 20%, 37%, 25% and 10% on the layers from the bottom"], "rev-vdW-DF2 with spin–orbit coupling": ["Γ, with 5%, 25%, 34%, 29% and 7% on the layers from the bottom", "0.56 of the way from Γ to K, with 11%, 24%, 40%, 22% and 4% on the layers from the bottom"], "HSE06": ["Γ, with 5%, 25%, 35%, 28% and 7% on the layers from the bottom", "0.53 of the way from Γ to K, with 8%, 20%, 36%, 25% and 10% on the layers from the bottom"]}, "r²SCAN+rVV10_structure": {"cell_A": [[2.8606, -1.6516, 0.0], [2.8606, 1.6516, 0.0], [0.0, 0.0, 44.0]], "fractional_positions": {"Se": "0.0000 0.0000 0.1618; 0.0000 0.0000 0.2376; 0.3333 0.3333 0.3120; 0.3333 0.3333 0.3878; 0.0000 0.0000 0.4622; 0.0000 0.0000 0.5380; 0.3333 0.3333 0.6123; 0.3333 0.3333 0.6881; 0.6667 0.6667 0.7623; 0.6667 0.6667 0.8381", "W": "0.3333 0.3333 0.1996; 0.6667 0.6667 0.3499; 0.3333 0.3333 0.5001; 0.6667 0.6667 0.6502; 0.3333 0.3333 0.8002"}}, "run_times": ["r²SCAN+rVV10 relaxation in VASP, 3 runs (3 atoms): 64 to 112 s each on 8 vCPUs (AMD EPYC).", "r²SCAN+rVV10 relaxation in VASP (15 atoms): 703 s on 16 vCPUs (AMD EPYC).", "r²SCAN+rVV10 single point and bands in VASP (15 atoms): 367 s on 32 vCPUs (Intel Xeon).", "rev-vdW-DF2 relaxation in VASP, 2 runs (3 atoms): 71 to 74 s each on 8 vCPUs (AMD EPYC).", "rev-vdW-DF2 relaxation in VASP (15 atoms): 423 s on 16 vCPUs (AMD EPYC).", "rev-vdW-DF2 single point and bands in VASP (15 atoms): 288 s on 16 vCPUs (AMD EPYC).", "rev-vdW-DF2 single point and bands with spin–orbit coupling in VASP (15 atoms): 1,350 s on 32 vCPUs (AMD EPYC).", "optB86b-vdW relaxation in VASP, 2 runs (3 atoms): 71 to 81 s each on 8 vCPUs (AMD EPYC, Intel Xeon).", "optB86b-vdW relaxation in VASP (15 atoms): 530 s on 16 vCPUs (AMD EPYC).", "optB86b-vdW single point and bands in VASP (15 atoms): 236 s on 16 vCPUs (AMD EPYC).", "LDA relaxation in VASP, 2 runs (3 atoms): 26 to 29 s each on 8 vCPUs (AMD EPYC).", "LDA relaxation in VASP (15 atoms): 800 s on 16 vCPUs (Intel Xeon).", "LDA single point and bands in VASP (15 atoms): 262 s on 16 vCPUs (AMD EPYC).", "r²SCAN+rVV10 single points with spin in VASP (15 atoms): 1,488 s on 16 vCPUs (AMD EPYC).", "r²SCAN+rVV10 single points of the layers, together and alone, in VASP (15 atoms): 540 s on 16 vCPUs (Intel Xeon).", "HSE06-D3(BJ) single point in VASP (15 atoms): 1,023 s on 32 vCPUs (AMD EPYC)."]}